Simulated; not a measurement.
{"formula": "Zn3As2", "space_group": "P4_2/nmc", "property": "the gap and the moments in a hybrid functional", "method": {"name": "a hybrid functional, starting from the crystal as relaxed in r²SCAN", "program": "dft", "settings": {"hybrid": "r2SCANh"}, "run_in": "r²SCANh", "as_run": ["The DFT code calculated the crystal as relaxed in r²SCAN, with no atom moved, in r²SCANh, which has 10% exact exchange at every range, with the rest of exchange and correlation from r²SCAN."], "in_general": "Bands and any moments are made self-consistent in the hybrid from the ground state's magnetic order, with atoms held and without spin–orbit coupling. The less a crystal screens, the more exact exchange it needs. In our tests against 125 nonmagnetic solids' measured gaps, HSE06 was mostly nearer where PBE0 gave under 5 eV, which averaged 0.5 too wide. PBE0 was nearer above. Beyond 6.5 eV both fell short. The DFT code gives the levels and the moments, and our own scripts find the band edges among them."}, "notes": ["The DFT code calculated the crystal as relaxed in r²SCAN, with no atom moved, in r²SCANh, which has 10% exact exchange at every range, with the rest of exchange and correlation from r²SCAN."], "values": {"band_gap_by_r²SCANh_in_eV": 0.71}, "structure": {"origin_choice": 2, "cell": {"a": 8.316, "c": 11.736}, "sites": [["Zn", "8g", 0.25, 0.0302, 0.136], ["Zn", "8g", 0.25, 0.5029, 0.3951], ["Zn", "8g", 0.25, 0.5285, 0.8607], ["As", "4c", 0.75, 0.25, 0.0022], ["As", "4d", 0.25, 0.25, 0.4962], ["As", "8f", 0.002, 0.998, 0.25]], "relaxed_in": "r²SCAN", "starting_structure": "a calculated one from the Materials Project"}, "notes_on_the_results": {"notes": ["Band gap (r²SCANh): 0.71 eV, direct, at Γ. r²SCAN's own gap is 0.22 eV, and direct."]}, "run_times": {"this_calculation": ["r²SCANh single point (40 atoms, 8 k-points): 1.8 min on 32 vCPUs (AMD EPYC).", "r²SCANh single point with band energies (40 atoms, 8 k-points, bands at 3 k-points): 3.1 min on 32 vCPUs (AMD EPYC).", "Together these used 2.6 vCPU-hours."]}}